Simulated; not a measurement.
{"formula": "InPuVCl6", "space_group": "P-31c", "property": "effective masses", "method": {"name": "r²SCAN+U+rVV10 without spin–orbit coupling or phonons, as the bare bands' conductivity masses, averaged over each edge's carriers at 300 K", "program": "The DFT code and BoltzTraP2 26.3.1"}, "notes": ["A carrier's mass is the harmonic mean over directions.", "The distance to the next band is the least at one k-point, among the states within 0.1 eV of the edge.", "The masses are averaged over magnetic domains.", "The moments are held in their order, which a real crystal may have lost at 300 K. Another order, even of nearly the same energy, can halve or double a heavy mass.", "Values are capped at 50 mₑ. A heavier mass is only rough, and the interpolation's noise can make it far too light.", "These masses can depend strongly on the U, and with the same U two codes differed by a quarter in one of our tests. Real carriers in such a crystal may hop as small polarons, which are left out.", "In reality an actinide's 5f bands are much changed by spin–orbit coupling and by correlation, which are left out, so the figures for any edge that is made of them are only a rough guide.", "The remaining notes are on the crystal's structure and ground state.", "A partly filled 5f shell has several states in r²SCAN, and a calculation can end in one that is up to 0.1 eV per atom above the lowest, with another gap and another ranking of the magnetic orders.", "r²SCAN puts the filled 5f levels of plutonium too high and the empty ones too low, so the real gap may be much wider than r²SCAN's, as it was by 1.5 to 2 eV in our tests of three dioxides.", "With spin–orbit coupling a gap in r²SCAN+U+rVV10 is usually too narrow, so it needn't be nearer the real one than the gap without.", "r²SCAN+U+rVV10 can choose the wrong magnetic order, or give one to a crystal that really has none."], "caution": "Some of these results are doubtful; see the notes after them.", "structure": {"cell": {"a": 6.792, "c": 13.352}, "sites": [["In", "2b", 0, 0, 0], ["Pu", "2c", "1/3", "2/3", 0.25], ["V", "2d", "2/3", "1/3", 0.25], ["Cl", "12i", 0.0256, 0.379, 0.6402]], "relaxed_in": "r²SCAN+U+rVV10 (U = 1 eV on V)", "starting_structure": "a calculated one from the Alexandria database"}, "values": {"electron_mass_mₑ": "over 50", "electron_masses_by_direction_mₑ": {"in the ab plane": "over 50", "along c": "over 50"}, "electron_density_of_states_mass_mₑ": 21, "effective_density_of_conduction_states_at_300_K_per_cm3": 2.4e+21, "distance_to_the_next_conduction_band_of_its_spin_eV": 0.0, "hole_mass_mₑ": "over 50", "hole_masses_by_direction_mₑ": {"in the ab plane": "over 50", "along c": 44}, "hole_density_of_states_mass_mₑ": 21, "effective_density_of_valence_states_at_300_K_per_cm3": 2.4e+21, "distance_to_the_next_valence_band_of_its_spin_eV": 0.0}, "ground_state": {"method": "r²SCAN+U+rVV10", "program": "dft", "energy_above_hull_meV_per_atom": 66, "magnetic_order": "antiferromagnetic"}, "notes_on_the_results": {"notes": ["Electrons: 140 mₑ in the ab plane and 4700 along c, with a harmonic mean of 210. Their density-of-states mass, with all bands and valleys, is 21.1 mₑ. Two bands of one spin meet at the edge, to within 5 meV.", "Holes: 94 mₑ in the ab plane and 44.5 along c, with a harmonic mean of 69. Their density-of-states mass, with all bands and valleys, is 20.9 mₑ. At the edge's own wavevector, the next band of its spin lies 0.02 eV lower. Among the states within 0.1 eV of the edge, that vertical distance falls to zero.", "The gap of these bands, 1.12 eV, is well under HSE06's, 2.65, so their edges may be other states than the real ones, or have other shapes.", "The magnetic cell is twice as large as the crystal's primitive cell. That folds the bands, so the next band can be the same one, brought from another wavevector.", "The remaining notes are on the crystal's structure and ground state.", "The ground state's moments on plutonium are the spins alone, without the orbital moments that spin–orbit coupling brings. The real moments on plutonium, and their order, may be quite different, or they may vanish.", "In its magnetic order, a distortion strains the crystal by up to 0.7% and shifts atoms by up to 0.03 Å, which is averaged out in the structure that is given.", "The ground state's band edges weren't searched for again with spin–orbit coupling, so its gap with that may be too wide."], "on_the_method": {"known_error": "We have no test on magnets or on bands as narrow as its electrons' and holes', whose masses depend strongly on the functional and the U, and whose real carriers often hop as small polarons."}}, "run_times": {"this_property": ["r²SCAN+U+rVV10 single point with band energies, 6 runs (36 atoms, 54 k-points, spin-polarised): from 5.8 min (bands at 20 k-points) to 15 min (bands at 160 k-points) on 16 vCPUs (Intel Xeon), summing to 63 min.", "BoltzTraP2, band interpolation and Boltzmann transport (36 atoms, 32 bands, 66 irreducible k-points): 5 s on 4 vCPUs (AMD EPYC).", "Together these used 17 vCPU-hours."]}}